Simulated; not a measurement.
{"step": "MoCl* + H* → Mo* + HCl*", "face": "tetragonal MoSi₂(112)", "about": "Part of a network of reactions for the thermal atomic layer deposition of MoSi2 on itself. The slab was cut from the crystal at rev-vdW-DF2's lattice (a = 3.215, c = 7.867 Å), and is 8.3 Å thick, with its lowest 57% of atoms held and Si outermost. In rev-vdW-DF2 it had the lowest surface energy of 19 endings of 9 low-index faces that aren't polar, each in its smallest cell, at chemical potentials midway between those of the film's equilibria with its two neighbouring solids. In rev-vdW-DF2's tests of this slab with Cl, CO and an adatom, a finer k-mesh than the energies' moved an energy of adsorption by up to 0.02 eV (1.8%), a wider cell (where the site was the same) by 0.03 eV (2.3%), and more held layers by 0.09 eV (7.4%), where the percentages are of those energies' mean size. Its outer atoms shift off their symmetric places, in patterns that lie within 0.02 eV a cell of one another. The film is taken to be this form of the crystal, though it may grow in another, or be amorphous.", "method": "Plane-wave PAW DFT in our DFT code. rev-vdW-DF2 made the structures and vibrations, from starts that learned potentials proposed, and r²SCAN+rVV10, optB88-vdW and RPBE are single points on those structures. optB88-vdW is close kin to rev-vdW-DF2, so their agreement shows little, and RPBE has no dispersion, so it binds large fragments too weakly. A star marks what is adsorbed. Each fragment is alone in its cell on a clean face, where a film that grows is crowded and rough. Energies are electronic, with no zero-point energy unless they say so. The slab is Mo24Si60, with its lowest 48 atoms held, in a cell of 1.24 nm² by 25 Å, with a dipole correction. Its k-mesh is 2×2 shifted for structures and 3×3 for energies, which are extrapolated from a Gaussian smearing of 0.2 eV. Each energy had a search for lower electronic states. rev-vdW-DF2's also tested for a magnet, and the other methods have spin only where it found one. Wavenumbers are with the slab held still, so by the reduced mass the stretch of a bond to one of its atoms is too low, by up to about half where that atom is much the lighter. Reactants and products are each at their lowest found, and apart, from runs that aren't among those timed here. Atoms count as bonded within 1.22 times the sum of their covalent radii plus 0.1 Å, and hollows of different stacking aren't told apart.", "search": "The learned potential PET-MAD began 18 scans and 40 guesses with the bonds half made, and refined the lowest, which it also tried at 24 other places. Another learned potential climbed from 32 copies of the lowest tops. DFT tried 3 of the lowest paths, and a lower one may exist. Moves between sites and conformers are taken to be faster than the step. One calculator jumped between all these structures, which is the likely cause of any warning on its trajectory's energy.", "known_errors": ["Against 15 barriers of small molecules on Ru, Rh, Ir and NiAl, derived from measurements (three are those of functionals that match molecular beams, one of them RPBE), the mean absolute error was 0.41 eV (46% of the mean size) in rev-vdW-DF2, 0.50 (55%) in r²SCAN+rVV10, 0.35 (39%) in optB88-vdW and 0.16 (18%) in RPBE. On average rev-vdW-DF2 put the 7 from the gas 0.56 eV (77%) too low, the 5 splittings on the surface 0.29 eV (31%) too low and the 3 recombinations 0.28 eV (22%) too high. In rev-vdW-DF2, 29 differences between them of over 0.2 eV (0.87 on average) were 58% off, and 86% had the right sign. So rev-vdW-DF2 missed our pass mark (0.2 eV and 25%, with differences under 50% off and 85% right in sign). RPBE met it. Trends between faces are barely tested. No measured case had a halogen, a precursor or a large ligand, or was on Mo or a silicide.", "In all 26 whole reactions that were checked against tabulated enthalpies (of metal halides, carbonyls and RuO₄), all four methods put the way from the gaseous precursor to the film too far uphill, by a mean 1.6 to 1.9 eV a molecule (47% to 57% of the mean size). Their spread doesn't show this error, and how it's shared among the steps is unknown.", "A random 162 steps were searched again on PET-MAD alone, about three times as hard and from another seed. In rev-vdW-DF2 its top was over 0.1 eV lower (about 14% of a typical barrier) in 24, and that much higher in 11. Only 10 of the lower ones were converged saddles that lead to the products, and those were at most 0.5 eV lower.", "As a test of the program alone, VASP made r²SCAN+rVV10 single points on the same structures for 1099 steps of smaller fragments without spin. Its barriers differed from our DFT code's by a mean 0.004 eV (0.6% of their mean size), and by at most 0.03."], "outcome": "In DFT a rough band between a minimum of the reactants and one of the products showed no saddle above both, so the top is the highest minimum on it.", "top_above_the_reactants_eV": {"rev-vdW-DF2": 2.37, "r²SCAN+rVV10": 2.57, "optB88-vdW": 2.41, "RPBE": 2.33, "range": "0.24 eV, 10% of their mean size (0.20 eV without RPBE)"}, "reaction_energy_eV": {"rev-vdW-DF2": 2.38, "r²SCAN+rVV10": 2.57, "optB88-vdW": 2.42, "RPBE": 2.35, "range": "0.22 eV, 9% of their mean size (0.19 eV without RPBE)", "signs": "agree"}, "rates": {"about": "By transition-state theory, at kT/h over the highest in free energy of the top and the two sides, with no tunnelling, diffusion or count of equivalent paths. Where two fragments meet, a constant is per site, and is to be multiplied by both coverages. The adsorbate's atoms vibrate harmonically on a rigid slab, with imaginary modes and those under 50 cm⁻¹ raised to that, which understates the entropy of what is loosely bound.", "°C": [200, 300, 400], "forward": {"rev-vdW-DF2_zero_point_change_to_the_top_eV": -0.02, "rev-vdW-DF2_prefactor_over_the_top_at_300_°C_per_s": "1.0e+14", "log10_rate_constant_per_s": {"rev-vdW-DF2": [-11.2, -6.7, -3.5], "r²SCAN+rVV10": [-13.3, -8.4, -5.0], "optB88-vdW": [-11.7, -7.1, -3.9], "RPBE": [-11.0, -6.5, -3.3], "range": [2.3, 1.9, 1.7], "range_without_RPBE": [2.1, 1.7, 1.5]}}, "backward": {"rev-vdW-DF2_zero_point_change_to_the_top_eV": 0.0, "rev-vdW-DF2_prefactor_over_the_top_at_300_°C_per_s": "1.2e+13", "log10_rate_constant_per_s": {"rev-vdW-DF2": [13.0, 13.1, 13.1], "r²SCAN+rVV10": [12.9, 13.0, 13.1], "optB88-vdW": [13.0, 13.1, 13.1], "RPBE": [13.0, 13.1, 13.1], "range": [0.1, 0.1, 0.0], "range_without_RPBE": [0.1, 0.1, 0.0]}}}, "in_rev-vdW-DF2": {"apart": {"MoCl*": "Mo to 2 Mo and 5 Si", "H*": "H to 1 Si", "Mo*": "Mo to 2 Mo and 5 Si", "HCl*": "no bond to the slab"}, "along_the_path": {"before": {"eV_against_the_top_on_the_structures_mesh": -1.71, "parting_Mo1–Cl2_Å": 2.28, "forming_Cl2–H3_Å": 4.34, "bonded": "Mo to 2 Mo and 5 Si; H to 1 Mo and 1 Si"}, "top": {"eV_against_the_top_on_the_structures_mesh": 0.0, "parting_Mo1–Cl2_Å": 5.49, "forming_Cl2–H3_Å": 1.32, "bonded": "Mo to 2 Mo and 5 Si"}, "after": {"eV_against_the_top_on_the_structures_mesh": 0.0, "parting_Mo1–Cl2_Å": 5.49, "forming_Cl2–H3_Å": 1.32, "bonded": "Mo to 2 Mo and 5 Si"}}, "at_the_top": {"bonds_to_the_slab_Å": {"Mo1–Si(s)": [2.47, 2.48, 2.48, 2.49, 2.5], "Mo1–Mo(s)": [3.2, 3.22]}, "own_bonds_Å": {"Cl2–H3": 1.32}, "bader_charge_e": -0.0, "bader_charges_e": {"Mo1": 0.08, "Cl2": -0.34, "H3": 0.26}, "work_function_eV": {"clean": 4.58, "with_it": 4.66}, "d_band_centre_of_the_bonded_atoms_when_clean_eV": -0.28, "largest_move_of_a_slab_atom_Å": 0.31, "wavenumbers_cm-1": "19 35 64 158 179 209 257 307 2488", "structure_Å": "Mo1 0.00 0.00 0.71; Cl2 -2.95 4.11 2.83; H3 -3.68 4.45 1.79; Si(s) 0.06 0.05 -1.77; Mo(s) 2.51 -0.74 -1.16; Mo(s) -0.73 2.49 -1.16; Si(s) -1.54 -1.55 -0.51; Si(s) 1.61 1.60 -0.31; Si(s) 0.86 -2.24 0.10; Si(s) -2.24 0.85 0.10"}}, "notes": ["Another path has a saddle in rev-vdW-DF2, at +0.33 eV from this top."], "run_times": ["a search for a fragment's poses with the learned potential PET-MAD (86 atoms): 152 s on 16 vCPUs (AMD EPYC).", "a search for a step's saddles with the learned potential PET-MAD (87 atoms): 1,846 s on 16 vCPUs (AMD EPYC).", "rev-vdW-DF2 search for a saddle and its ends in our DFT code, with the learned potential PET-MAD choosing the steps, 2 runs (87 atoms): 682 to 3,155 s each on 16 vCPUs (AMD EPYC).", "rev-vdW-DF2 relaxation of a slab in our DFT code (84 atoms): 23 s on 16 vCPUs (AMD EPYC).", "rev-vdW-DF2 single point on a slab in our DFT code, with a search for lower electronic states, 3 runs (84 to 87 atoms): 16 to 333 s each on 16 vCPUs (AMD EPYC).", "r²SCAN+rVV10 single point on a slab in our DFT code, with a search for lower electronic states, 2 runs (84 to 87 atoms): 92 to 157 s each on 16 vCPUs (AMD EPYC).", "optB88-vdW single point on a slab in our DFT code, with a search for lower electronic states, 2 runs (84 to 87 atoms): 29 to 47 s each on 16 vCPUs (AMD EPYC).", "RPBE single point on a slab in our DFT code, with a search for lower electronic states, 2 runs (84 to 87 atoms): 39 to 41 s each on 16 vCPUs (AMD EPYC).", "searches for saddles and their ends with a learned potential, and not DFT (87 atoms): 31 s on one shared H100.", "rev-vdW-DF2 force constants of an adsorbate by finite differences in our DFT code (87 atoms): 344 s on 16 vCPUs (AMD EPYC)."]}